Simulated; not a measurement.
{"series": "Responses to fields and strains: Hf0.5Zr0.5O2 with 4 Ga on cation sites and 2 anion vacancies, in a cell of 32 formula units, as a (111) film", "what_changes": "the strain", "about": "These values are gathered from the members' own records, and the series may have further members that aren't given here. A pair of members is compared in the methods that have both. The methods disagree on it if two put it in opposite orders, each by more than any stated margin, and it's otherwise too close to tell if one is within that margin. Signs are counted likewise. A percentage is null where the mean size is within the margin. Agreement between methods doesn't show that they're right.", "quantities": [{"quantity": "the polar phase's static permittivity normal to the film", "methods_and_checks": ["DFT, for one domain at 0 K, from structures that the learned potential PET-MAD proposed. Each functional has its own relaxations. Against measurements, the static permittivity of stress-free cells in r²SCAN+rVV10 had errors of −31 to +145% (8 values) in HfO2 and its alloys and −11 to +27% (6 values) in ZrO2 and its alloys."], "members": [{"member": "-2%", "note": "No value in r²SCAN+rVV10. It relaxed to a structure nearer to the tetragonal phase."}, {"member": "0%", "note": "In r²SCAN the polar cell lies 25% of the way from the pure phase to the tetragonal phase, so its piezoelectric constants can be far from an undistorted one's.", "r²SCAN+rVV10": 25.7, "r²SCAN": 26.2, "PBEsol": 27.4, "LDA": 27.8}, {"member": "2%", "note": "In every method the polar cell lies 35 to 38% of the way from the pure phase to the tetragonal phase, so its piezoelectric constants can be far from an undistorted one's.", "r²SCAN+rVV10": 29.3, "r²SCAN": 28.5, "PBEsol": 30.8, "LDA": 31.6}], "agreement": {"margin": 0.3, "all methods": {"on_each_member's_sign": {"agree": 2, "disagree": 0}, "on_each_pair's_order": {"agree": 1, "disagree": 0}}, "r²SCAN against r²SCAN+rVV10": {"on_each_member's_sign": {"agree": 2, "disagree": 0}, "on_each_pair's_order": {"agree": 1, "disagree": 0}, "mean_difference": -0.15, "mean_absolute_difference_as_percent_of_the_mean_size": 2.4, "mean_absolute_difference_in_changes_between_members_as_percent_of_their_mean_size": 36.1}, "PBEsol against r²SCAN+rVV10": {"on_each_member's_sign": {"agree": 2, "disagree": 0}, "on_each_pair's_order": {"agree": 1, "disagree": 0}, "mean_difference": 1.6, "mean_absolute_difference_as_percent_of_the_mean_size": 5.8, "mean_absolute_difference_in_changes_between_members_as_percent_of_their_mean_size": 5.6}, "LDA against r²SCAN+rVV10": {"on_each_member's_sign": {"agree": 2, "disagree": 0}, "on_each_pair's_order": {"agree": 1, "disagree": 0}, "mean_difference": 2.2, "mean_absolute_difference_as_percent_of_the_mean_size": 8.0, "mean_absolute_difference_in_changes_between_members_as_percent_of_their_mean_size": 5.6}}}, {"quantity": "the polar phase's e33, in C/m²", "methods_and_checks": ["DFT, for one domain at 0 K, from structures that the learned potential PET-MAD proposed. Each functional has its own relaxations. Signs are for an axis along the polarisation, as counted from the fluorite structure. This quantity wasn't checked against measurements in HfO2 or ZrO2."], "members": [{"member": "-2%", "note": "No value in r²SCAN+rVV10. It relaxed to a structure nearer to the tetragonal phase."}, {"member": "0%", "note": "In r²SCAN the polar cell lies 25% of the way from the pure phase to the tetragonal phase, so its piezoelectric constants can be far from an undistorted one's.", "r²SCAN": -1.24, "LDA": -1.48}, {"member": "2%", "note": "In every method the polar cell lies 35 to 38% of the way from the pure phase to the tetragonal phase, so its piezoelectric constants can be far from an undistorted one's.", "r²SCAN": -1.68, "PBEsol": -1.54, "LDA": -1.56}]}, {"quantity": "the polar phase's d33 with its plane clamped, in pm/V", "methods_and_checks": ["DFT, for one domain at 0 K, from structures that the learned potential PET-MAD proposed. Each functional has its own relaxations. Signs are for an axis along the polarisation, as counted from the fluorite structure. This quantity wasn't checked against measurements in HfO2 or ZrO2."], "members": [{"member": "-2%", "note": "No value in r²SCAN+rVV10. It relaxed to a structure nearer to the tetragonal phase."}, {"member": "0%", "note": "In r²SCAN the polar cell lies 25% of the way from the pure phase to the tetragonal phase, so its piezoelectric constants can be far from an undistorted one's.", "r²SCAN": -3.0, "PBEsol": -2.81, "LDA": -3.01}, {"member": "2%", "note": "In every method the polar cell lies 35 to 38% of the way from the pure phase to the tetragonal phase, so its piezoelectric constants can be far from an undistorted one's.", "r²SCAN": 0.61, "PBEsol": 1.75, "LDA": 1.78}]}, {"quantity": "the tetragonal phase's static permittivity normal to the film, with its fourfold axis at about 55° to the film's normal", "methods_and_checks": ["DFT, for one domain at 0 K, from structures that the learned potential PET-MAD proposed. Each functional has its own relaxations. Against measurements, the static permittivity of stress-free cells in r²SCAN+rVV10 had errors of −31 to +145% (8 values) in HfO2 and its alloys and −11 to +27% (6 values) in ZrO2 and its alloys."], "members": [{"member": "-2%", "note": "In every method the tetragonal cell has distorted with the cell's own period, and only 38% of the Hf and Zr that could have eight bonds keep them. That can halve its permittivity. The tetragonal phase's ions don't respond linearly to fields of ±1 MV/cm in r²SCAN+rVV10, so its linear values may hold only for much smaller ones.", "r²SCAN+rVV10": 28.0, "r²SCAN": 25.5, "PBEsol": 26.5, "LDA": 26.4}, {"member": "0%", "note": "In every method the tetragonal cell has distorted with the cell's own period, and only 48 to 52% of the Hf and Zr that could have eight bonds keep them. That can halve its permittivity. The tetragonal phase's ions don't respond linearly to fields of ±1 MV/cm in r²SCAN+rVV10, so its linear values may hold only for much smaller ones.", "r²SCAN+rVV10": 34.6, "r²SCAN": 26.2, "PBEsol": 28.0, "LDA": 33.4}, {"member": "2%", "note": "In every method the tetragonal cell has distorted with the cell's own period, and only 29 to 38% of the Hf and Zr that could have eight bonds keep them. That can halve its permittivity.", "r²SCAN+rVV10": 30.9, "PBEsol": 34.4, "LDA": 28.7}], "agreement": {"margin": 0.3, "all methods": {"on_each_member's_sign": {"agree": 3, "disagree": 0}, "on_each_pair's_order": {"agree": 2, "disagree": 1}}, "PBEsol against r²SCAN+rVV10": {"on_each_member's_sign": {"agree": 3, "disagree": 0}, "on_each_pair's_order": {"agree": 2, "disagree": 1}, "mean_absolute_difference_as_percent_of_the_mean_size": 12.4, "mean_absolute_difference_in_changes_between_members_as_percent_of_their_mean_size": 153.0}, "LDA against r²SCAN+rVV10": {"on_each_member's_sign": {"agree": 3, "disagree": 0}, "on_each_pair's_order": {"agree": 3, "disagree": 0}, "mean_difference": -1.67, "mean_absolute_difference_as_percent_of_the_mean_size": 5.3, "mean_absolute_difference_in_changes_between_members_as_percent_of_their_mean_size": 15.2}, "r²SCAN against r²SCAN+rVV10": {"on_each_member's_sign": {"agree": 2, "disagree": 0}, "on_each_pair's_order": {"agree": 1, "disagree": 0}, "mean_difference": -5.45, "mean_absolute_difference_as_percent_of_the_mean_size": 17.4, "mean_absolute_difference_in_changes_between_members_as_percent_of_their_mean_size": 89.4}}}, {"quantity": "the monoclinic phase's static permittivity normal to the film, with its long axis (when stress-free) at about 55° to the film's normal, its twofold axis at about 55° to the film's normal and the normal within its acute angle", "methods_and_checks": ["DFT, for one domain at 0 K, from structures that the learned potential PET-MAD proposed. Each functional has its own relaxations. Against measurements, the static permittivity of stress-free cells in r²SCAN+rVV10 had errors of −31 to +145% (8 values) in HfO2 and its alloys and −11 to +27% (6 values) in ZrO2 and its alloys."], "members": [{"member": "-2%", "note": "In r²SCAN+rVV10 and LDA the monoclinic cell lies 25% of the way from the pure phase to the polar phase, so its permittivity can be far from an undistorted one's.", "r²SCAN+rVV10": 20.2, "r²SCAN": 20.4, "PBEsol": 20.9, "LDA": 20.2}, {"member": "0%", "note": "In every method the monoclinic cell lies 27 to 29% of the way from the pure phase to the polar phase, so its permittivity can be far from an undistorted one's.", "r²SCAN+rVV10": 21.4, "r²SCAN": 21.2, "PBEsol": 21.8, "LDA": 21.4}], "agreement": {"margin": 0.2, "all methods": {"on_each_member's_sign": {"agree": 2, "disagree": 0}, "on_each_pair's_order": {"agree": 1, "disagree": 0}}, "r²SCAN against r²SCAN+rVV10": {"on_each_member's_sign": {"agree": 2, "disagree": 0}, "on_each_pair's_order": {"agree": 1, "disagree": 0}, "mean_difference": 0.0, "mean_absolute_difference_as_percent_of_the_mean_size": 1.0, "mean_absolute_difference_in_changes_between_members_as_percent_of_their_mean_size": 33.3}, "PBEsol against r²SCAN+rVV10": {"on_each_member's_sign": {"agree": 2, "disagree": 0}, "on_each_pair's_order": {"agree": 1, "disagree": 0}, "mean_difference": 0.55, "mean_absolute_difference_as_percent_of_the_mean_size": 2.6, "mean_absolute_difference_in_changes_between_members_as_percent_of_their_mean_size": 25.0}, "LDA against r²SCAN+rVV10": {"on_each_member's_sign": {"agree": 2, "disagree": 0}, "on_each_pair's_order": {"agree": 1, "disagree": 0}, "mean_difference": 0.0, "mean_absolute_difference_as_percent_of_the_mean_size": 0.0, "mean_absolute_difference_in_changes_between_members_as_percent_of_their_mean_size": 0.0}}}]}